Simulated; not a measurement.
{"conductor": "Cu (fcc)", "space_group": "Fm-3m (225)", "shape": "a free-standing (110) film", "atoms_in_the_bare_cut's_repeat": "Cu18", "nominal_thickness_nm_at_r²SCAN's_lattice": 2.28, "series": ["The (110) films of Cu (fcc)"], "about": "The ballistic conductance counts the channels that are open along the current, with the atoms at rest. It's the most that this perfect periodic structure could pass, with ideal contacts, and isn't a resistivity: a real line conducts far less once it's longer than a mean free path, and roughness can scatter its surface's states most.", "method": "Plane-wave PAW DFT in VASP, in r²SCAN, PBEsol and RPBE, at 450 eV, with the datasets Cu, about 15 Å of vacuum and no dipole correction. The structure is r²SCAN's, and in PBEsol and RPBE it's scaled evenly to that method's own bulk volume, without being relaxed again. The self-consistent run, which gives the work function, has a Gaussian smearing of 0.06 eV, and k-points that span 96 Å or more. In its fixed potential we took the bands and their slopes at 234 k-points in r²SCAN. Our own script then continued each level linearly across its cell of that mesh, found the chemical potential at 300 K, and averaged the number of open channels over the electrons' energies. The bulk's values are calculated likewise, along the same direction. The nominal thickness is that of a layer that holds the conductor's atoms at the bulk's mean volume for an atom. The excess energy is at 0 K, over as much of the bulk crystal as its atoms make. 1 fΩ m² is 10⁻¹⁵ Ω m², and one quantum is 77.5 µS.", "structure_found_by": "It's a flat cut through the crystal. It keeps r²SCAN's bulk lattice along its plane, in the shortest repeat. PBEsol relaxed all its atoms, both as cut and from a shaken start with no symmetry. The shaken one ended no lower, to within 7 meV, so r²SCAN then relaxed the other. Longer repeats and other packings weren't searched, so it needn't be the lowest form, and a real film might reconstruct or break up. r²SCAN's relaxation has 0.1 eV of smearing, and k-points that span 40 Å or more. With those it also tried a start with parallel moments and one with mixed signs. No moment of 0.1 μB stayed that lowers the cell by 3 meV, so the final runs start with no spin.", "tests": "Our sums gave free electrons' exact conductance within 1% in one, two and three dimensions, but they can miscount at a node or a small gap, usually upwards, unless the mesh there is very fine. Several metals' bulk conductances are within about 1% of those that a second code, our DFT code, gave by another method, and CoSi's and CuAl2's within 3%. A finer mesh moved most tested bulks' by at most about 1%. In seven films, of Cu, Ru, Mo, NiAl, MoP, CoSi and NbAs, a cutoff of 600 eV, 5 Å more vacuum, denser k-points or a finer mesh for the bands moved r²SCAN's conductance by at most 1.1%, its excess energy by 0.4% and its work function by 0.03 eV (0.7%). ", "lab_check": "The conductance hasn't been checked against measurements. The work functions missed our check, on 24 clean faces of ten elements, in films of 1.5 nm or more, against Derry, Kern and Worth's recommended values (as arXiv:1902.07811 quotes them). On average r²SCAN's were 0.28 eV (5.9%) off, PBEsol's 0.20 eV (4.2%) and RPBE's 0.41 eV (8.7%), mostly too low, where our mark was 5%. Their changes between faces were 38 to 43% off, against a mark of 35%, though about 89% had the right sign.", "results": {"r²SCAN": {"ballistic_conductance_along": {"[1-10]": {"in_quanta_of_2e2_over_h_per_nm_of_width": 34.1, "per_area_of_the_cross_section_per_fOhm_m2": 1.16, "the_bulk's_per_fOhm_m2": 1.17, "over_the_bulk's": 0.988, "quanta_with_the_chemical_potential_shifted_by_eV": {"-0.2": 33.9, "-0.1": 34.1, "+0.1": 34.0, "+0.2": 34.3}, "conductivity_over_the_bulk's_if_all_states_had_one_lifetime": 0.936}, "[001]": {"in_quanta_of_2e2_over_h_per_nm_of_width": 28.5, "per_area_of_the_cross_section_per_fOhm_m2": 0.969, "the_bulk's_per_fOhm_m2": 1.11, "over_the_bulk's": 0.875, "quanta_with_the_chemical_potential_shifted_by_eV": {"-0.2": 28.4, "-0.1": 28.4, "+0.1": 28.3, "+0.2": 28.3}, "conductivity_over_the_bulk's_if_all_states_had_one_lifetime": 0.797}}, "density_of_states_at_the_chemical_potential_per_eV_and_atom_of_the_conductor": 0.284, "the_bulk's_density_of_states": 0.282, "work_function_eV": 4.39, "excess_energy_eV_per_atom": 0.112, "excess_energy_per_nominal_surface_J_m2": 1.79}, "PBEsol": {"lengths_scaled_by": 0.9966, "ballistic_conductance_along": {"[1-10]": {"in_quanta_of_2e2_over_h_per_nm_of_width": 34.5, "per_area_of_the_cross_section_per_fOhm_m2": 1.18, "the_bulk's_per_fOhm_m2": 1.18, "over_the_bulk's": 0.997, "quanta_with_the_chemical_potential_shifted_by_eV": {"-0.2": 34.2, "-0.1": 34.4, "+0.1": 34.3, "+0.2": 34.3}, "conductivity_over_the_bulk's_if_all_states_had_one_lifetime": 0.941}, "[001]": {"in_quanta_of_2e2_over_h_per_nm_of_width": 28.6, "per_area_of_the_cross_section_per_fOhm_m2": 0.978, "the_bulk's_per_fOhm_m2": 1.12, "over_the_bulk's": 0.875, "quanta_with_the_chemical_potential_shifted_by_eV": {"-0.2": 28.4, "-0.1": 28.4, "+0.1": 28.5, "+0.2": 28.4}, "conductivity_over_the_bulk's_if_all_states_had_one_lifetime": 0.797}}, "density_of_states_at_the_chemical_potential_per_eV_and_atom_of_the_conductor": 0.298, "the_bulk's_density_of_states": 0.295, "work_function_eV": 4.52, "excess_energy_eV_per_atom": 0.117, "excess_energy_per_nominal_surface_J_m2": 1.87}, "RPBE": {"lengths_scaled_by": 1.0272, "ballistic_conductance_along": {"[1-10]": {"in_quanta_of_2e2_over_h_per_nm_of_width": 33.5, "per_area_of_the_cross_section_per_fOhm_m2": 1.11, "the_bulk's_per_fOhm_m2": 1.12, "over_the_bulk's": 0.994, "quanta_with_the_chemical_potential_shifted_by_eV": {"-0.2": 33.5, "-0.1": 33.6, "+0.1": 33.4, "+0.2": 33.4}, "conductivity_over_the_bulk's_if_all_states_had_one_lifetime": 0.948}, "[001]": {"in_quanta_of_2e2_over_h_per_nm_of_width": 27.7, "per_area_of_the_cross_section_per_fOhm_m2": 0.919, "the_bulk's_per_fOhm_m2": 1.05, "over_the_bulk's": 0.875, "quanta_with_the_chemical_potential_shifted_by_eV": {"-0.2": 27.4, "-0.1": 27.7, "+0.1": 27.6, "+0.2": 27.3}, "conductivity_over_the_bulk's_if_all_states_had_one_lifetime": 0.787}}, "density_of_states_at_the_chemical_potential_per_eV_and_atom_of_the_conductor": 0.31, "the_bulk's_density_of_states": 0.309, "work_function_eV": 4.22, "excess_energy_eV_per_atom": 0.085, "excess_energy_per_nominal_surface_J_m2": 1.29}}, "agreement_on_the_conductance_per_area": {"[1-10]": {"range_across_methods_as_percent_of_their_mean": 6, "it_is": "within 3% of the bulk's in at least one method"}, "[001]": {"range_across_methods_as_percent_of_their_mean": 6, "it_is": "below the bulk's in every method"}}, "inside_the_film": {"about": "In r²SCAN. The shares of the conductance along [1-10] weigh each state by its projections on the atoms' spheres, which favour d orbitals.", "layers": 18, "spacings_of_the_top_layers_in_the_bulk_and_here_A": [[1.264, 1.14], [1.264, 1.318], [1.264, 1.247]], "percent_of_the_conductance_by_layer_from_the_top": [["Cu", 5.3], ["Cu", 5.6], ["Cu", 5.6], ["Cu", 5.4], ["Cu", 5.8], ["Cu", 5.5], ["Cu", 5.6], ["Cu", 5.5], ["Cu", 5.6], ["Cu", 5.6], ["Cu", 5.5], ["Cu", 5.6], ["Cu", 5.5], ["Cu", 5.8], ["Cu", 5.4], ["Cu", 5.6], ["Cu", 5.6], ["Cu", 5.3]]}, "structure_in_r²SCAN": {"repeat_A": [[2.5284, 0.0, 0.0], [0.0, 3.5756, 0.0]], "currents'_directions": {"[1-10]": [1.0, 0.0, 0.0], "[001]": [0.0, 1.0, 0.0]}, "atoms_A": [["Cu", 1.264, 1.788, 7.575], ["Cu", 0.0, 0.0, 8.716], ["Cu", 1.264, 1.788, 10.034], ["Cu", 0.0, 0.0, 11.28], ["Cu", 1.264, 1.788, 12.556], ["Cu", 0.0, 0.0, 13.817], ["Cu", 1.264, 1.788, 15.089], ["Cu", 0.0, 0.0, 16.347], ["Cu", 1.264, 1.788, 17.619], ["Cu", 0.0, 0.0, 18.881], ["Cu", 1.264, 1.788, 20.153], ["Cu", 0.0, 0.0, 21.411], ["Cu", 1.264, 1.788, 22.683], ["Cu", 0.0, 0.0, 23.944], ["Cu", 1.264, 1.788, 25.22], ["Cu", 0.0, 0.0, 26.466], ["Cu", 1.264, 1.788, 27.784], ["Cu", 0.0, 0.0, 28.925]]}, "run_times": ["r²SCAN relaxation of a bulk crystal, in VASP (1 atoms): 18 s on 16 vCPUs (AMD EPYC).", "r²SCAN bands of a bulk crystal, in VASP (1 atoms): 175 s on 16 vCPUs (AMD EPYC).", "PBEsol relaxation of a bulk crystal, in VASP, 2 runs (1 atoms): 5 to 10 s each on 16 vCPUs (AMD EPYC).", "PBEsol bands of a bulk crystal, in VASP (1 atoms): 83 s on 16 vCPUs (AMD EPYC).", "RPBE relaxation of a bulk crystal, in VASP, 2 runs (1 atoms): 6 to 14 s each on 16 vCPUs (AMD EPYC).", "RPBE bands of a bulk crystal, in VASP (1 atoms): 78 s on 16 vCPUs (AMD EPYC).", "PBEsol relaxation of a film, in VASP, 2 runs (18 atoms): 354 to 1,830 s each on 16 vCPUs (AMD EPYC, Intel Xeon).", "r²SCAN relaxation of a film, in VASP (18 atoms): 1,303 s on 16 vCPUs (AMD EPYC).", "r²SCAN single point of a film, in VASP, 2 runs (18 atoms): 1,689 to 1,698 s each on 16 vCPUs (AMD EPYC).", "r²SCAN bands of a film, in VASP (18 atoms): 5,040 s on 16 vCPUs (AMD EPYC).", "r²SCAN single point of a bulk crystal, in VASP (1 atoms): 209 s on 16 vCPUs (AMD EPYC).", "PBEsol bands of a film, in VASP (18 atoms): 3,361 s on 16 vCPUs (AMD EPYC).", "PBEsol single point of a bulk crystal, in VASP (1 atoms): 167 s on 16 vCPUs (AMD EPYC).", "RPBE bands of a film, in VASP (18 atoms): 3,345 s on 16 vCPUs (AMD EPYC).", "RPBE single point of a bulk crystal, in VASP (1 atoms): 144 s on 16 vCPUs (AMD EPYC)."]}